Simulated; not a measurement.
{"formula": "LaAcIn2Se4", "space_group": "P2/m", "property": "refractive index and optical absorption", "method": {"name": "r²SCAN+rVV10 by independent particles, moved to HSE06's gap, without excitons, local fields, phonons or spin–orbit coupling", "program": "dft", "known_error": "In our tests on 54 crystals with direct gaps over 1.2 eV, it missed the refractive index measured below the gap by 3% on average, while Abbe numbers were about a quarter too high, and absorption near the edge was often only half the measured."}, "notes": ["r²SCAN+rVV10 misplaces the f levels of La, so the transitions from or to them are unreliable.", "The onsets share the error of HSE06's gap. In our tests on 150 semiconductors to which it gave 1 to 4 eV, HSE06 missed the measured gap by 0.3 eV on average, and was up to about 1 eV too narrow in ionic ones.", "Coordinates of k are in the reciprocal axes of the conventional cell.", "The remaining notes are on the crystal's structure and ground state.", "The gap in r²SCAN+rVV10 is typically 20 to 30% too narrow, by our tests."], "caution": "Some of these results are doubtful; see the notes after them.", "values": {"refractive_index_at_long_wavelengths": 2.77, "electronic_permittivity": 7.65, "refractive_index_at_589_nm": 3.12, "refractive_index_at_589_nm_by_polarisation": {"at 3° from a": 3.08, "along b": 3.09, "nearly perpendicular to the ab plane": 3.2}, "birefringence_at_long_wavelengths": 0.045, "birefringence_at_589_nm": 0.128, "abbe_number": null, "onset_of_direct_absorption_at_1_per_μm_eV": 2.32, "onset_above_band_gap_eV": 0.8, "onset_of_direct_absorption_at_10_per_μm_eV": 3.0, "direct_absorption_at_589_nm_per_μm": 0.37, "efficiency_of_an_ideal_solar_cell_0.5_μm_thick_by_direct_absorption_percent": 11.2}, "structure": {"cell": {"a": 7.69, "b": 4.439, "c": 8.01, "beta": 108.66}, "sites": [["La", "1a", 0, 0, 0], ["In", "1f", 0, 0.5, 0.5], ["In", "1g", 0.5, 0, 0.5], ["Ac", "1e", 0.5, 0.5, 0], ["Se", "2m", 0.2514, 0, 0.7771], ["Se", "2n", 0.2325, 0.5, 0.2194]], "relaxed_in": "r²SCAN+rVV10", "starting_structure": "a calculated one from the Alexandria database"}, "ground_state": {"method": "r²SCAN+rVV10", "program": "dft", "energy_above_hull_meV_per_atom": 129, "magnetic_order": "none"}, "notes_on_the_results": {"notes": ["Every transition is moved up by 0.27 eV, which makes the least direct gap 1.83 eV, as in HSE06. The band gap in HSE06 is 1.51 eV, and without phonons nothing is absorbed between the two.", "The transition across r²SCAN+rVV10's least direct gap, at the zone-boundary point k = (0, 0, 0.5), is weak: its Kane energy 2|p|²/m is 0.01 eV, as a mean over polarisations. The first transition at that point whose mean Kane energy is 1 eV or more lies 0.19 eV higher.", "Direct absorption that is under 1 per μm, but can still matter in a thick piece, begins at the least direct gap of 1.83 eV.", "Some polarisation reaches 1 per μm at 2.11 eV, and at 2.52 eV all of them do, a spread of 0.40 eV. The first polarisation lies perpendicular to the ab plane and the last along a, 88° apart.", "Up to 9 eV, the mean ε₂, smoothed by 0.1 eV, has a peak of 16 at 4.4 eV.", "Light of 589 nm lies above the direct gap, so the index there is the real part of a complex one, which we haven't tested and which can change fast with the wavelength. The mean index rises by 0.3356 from 656 to 486 nm, for an Abbe number of 6.3, which doesn't count, since the crystal absorbs at or near those wavelengths.", "Sunlight (AM1.5G) offers 28.5 mA/cm² above the band gap of 1.51 eV, of which a film 500 nm thick on a mirror, with no reflection at its front, absorbs 10.2 by direct transitions. With only the radiative loss of a perfect absorber with that gap, a film's efficiency would be 11.2%. With so indirect a gap a real film also absorbs with a phonon's help, as silicon does, and could be far more efficient."]}, "run_times": {"this_property": ["HSE06 single point with band energies (8 atoms, 54 k-points, bands at 7 k-points): 34 s on 32 vCPUs (Intel Xeon).", "r²SCAN+rVV10 single point with independent-particle optics, 2 runs (8 atoms, 60 k-points): 48 s (1 k-point for the optics, 41 empty bands) and 9.3 min (70 empty bands, k·p interpolation between the k-points) on 4 vCPUs (Intel Xeon).", "Together these used 58 vCPU-minutes."]}}